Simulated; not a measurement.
{"formula": "AgCuHgSiSe4", "space_group": "I-4", "property": "point defect", "of": {"defect": "interstitial H"}, "method": {"name": "r²SCAN supercell at one k-point, searched from several starting structures in PBEsol, corrected for its size, and set against HSE06's band edges", "program": "VASP 6.6.1, with our DFT code for the band edges and the permittivity, and pydefect 0.10.1 for the correction", "known_error": "Hydrogen's levels were 0.07 eV from measured ones on average in eight semiconductors; formation energies were 0.5 eV off for Schottky and Frenkel pairs, nearly all in halides, and a like calculation of neutral oxygen vacancies was 0.8 eV off."}, "notes": ["H₂ is taken as no richer than at 1000 K and 1 bar, and all else is at 0 K.", "The remaining notes are on the crystal's structure and ground state.", "r²SCAN puts Cu's and Ag's filled d levels too high, so such a compound's gap is typically 0.6 to 1.1 eV too narrow, and can close."], "caution": "Some of these results are doubtful; see the notes after them.", "values": {"host_band_gap_eV": 0.85, "stable_charges": [1, 0], "transition_levels": [{"charges": "+1/0", "above_valence_band_eV": 0.84, "below_conduction_band_eV": 0.01, "kind": "shallow donor"}], "formation_energy_with_fermi_level_at_valence_band_top_eV": {"+1": 0.78, "0": 1.63, "-1": 2.66}, "formation_energy_with_fermi_level_in_mid_gap_eV": 1.21, "growth_for_these_energies": {"favours_the_defect": "most", "chemical_potentials_from_elements_at_0_K_eV": {"H": -0.71}, "in_equilibrium_with": ["H₂ gas at 1000 K and 1 bar"]}}, "structure": {"cell": {"a": 5.864, "c": 11.209}, "sites": [["Ag", "2a", 0, 0, 0], ["Cu", "2b", 0, 0, 0.5], ["Hg", "2c", 0, 0.5, 0.25], ["Si", "2d", 0, 0.5, 0.75], ["Se", "8g", 0.2034, 0.2641, 0.6251]], "relaxed_in": "r²SCAN", "starting_structure": "a calculated one from the Open Quantum Materials Database"}, "ground_state": {"method": "r²SCAN", "program": "our DFT code", "energy_above_hull_meV_per_atom": 8, "magnetic_order": "none"}, "notes_on_the_results": {"notes": ["Charges from +1 to −1 were calculated, in a supercell of 48 atoms whose images lie 10.8 Å apart. There, at one mean-value k-point, away from Γ, VASP relaxed eleven defect structures with PBEsol, and then, with r²SCAN, the best at each charge that the defect held. A relaxation stops, often at its first step in the second functional, once it is predicted to gain under 4 meV more in the first or 8 meV in the second, and that gain is counted. One that runs out of steps may have up to 50 meV left. The size correction (after Kumagai and Oba) uses a static permittivity of 11.9 to 18.4 by axis, from our DFT code's perturbation theory with r²SCAN. That functional gives this crystal a direct gap of only 0.17 eV, so the permittivity is a rough one, from a coarse k-mesh that avoids the points of high symmetry.", "Aligned by the mean electrostatic potential, HSE06's valence-band top lies 0.51 eV below r²SCAN's, and its conduction-band bottom 0.17 eV above r²SCAN's, whose gap is 0.17 eV with the supercell's settings. These values leave out spin–orbit coupling, which narrows the ground state's gap by 0.04 eV. Unless it is said below, a deep level stays put while those edges move, so its depth changes by that edge's shift.", "The level (+1/0) is shallow: no deeper state of its electron was found by a search that began in PBEsol, and a hydrogen-like model with a calculated band mass of 0.095 free-electron masses binds it by under 0.01 eV. No negative state was found to be stable in the gap (though the crossing (+1/−1) lies only 0.09 eV inside the conduction band).", "At a charge of +1, it has 1 Se at 1.55 Å.", "At a charge of −1 it or the atoms near it can rearrange, but the best such structure that was found misses being stable by 0.18 eV where it comes nearest: it has 1 Si at 1.47 Å, and one Si atom has moved 0.8 Å towards it.", "Only its likeliest places were calculated, so a lower one may have been missed. With so narrow a gap in r²SCAN the bands are far from parabolic, so the band mass is rough, and so is a shallow level's depth. Only the nearest neighbours are listed, so longer bonds may be left out."]}, "run_times": {"this_property": ["Our DFT code, r²SCAN single point (8 atoms, 4×4×4 k-mesh): 10 s on 4 vCPUs (AMD EPYC).", "Our DFT code, HSE06 single point with band energies, 2 runs (8 atoms, 75 k-points): 58 s (bands at 2 k-points) and 87 s (bands at 3 k-points) on 16 vCPUs (AMD EPYC).", "Our DFT code, HSE06 single point (8 atoms, 75 k-points): 43 s on 16 vCPUs (AMD EPYC).", "Our DFT code, r²SCAN single point with band energies (8 atoms, 5×5×5 k-mesh, bands at 4 k-points): 13 s on 4 vCPUs (AMD EPYC).", "Our DFT code, r²SCAN DFPT permittivity and Born charges with their ground state (8 atoms, 4×4×4 k-mesh): 3.9 min on 16 vCPUs (AMD EPYC).", "Our DFT code, r²SCAN DFPT Γ-point phonons with their ground state (8 atoms, 4×4×4 k-mesh): 9.1 min on 16 vCPUs (AMD EPYC).", "pydefect, finite-size charge corrections, 11 runs: 2 to 3 s each on 4 vCPUs (AMD EPYC), summing to 29 s.", "Its runs, timed or not, include those on the perfect crystal, and any on an element, but not those behind its hull of competing phases."]}}